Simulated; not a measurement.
{"formula": "KPb2YBr8", "space_group": "P2/m", "property": "refractive index and optical absorption", "method": {"name": "r²SCAN with spin–orbit coupling, by independent particles, with the shift that would give HSE06's gap without the coupling, and without excitons, local fields or phonons", "program": "dft", "known_error": "In our tests it missed 15 measured gaps of compounds of Tl, Pb or Bi by 0.4 eV on average, mostly too low, and eight refractive indices were 4% too high."}, "notes": ["Each transition is smeared by 0.1 eV, which limits how well an onset is placed.", "If this is a halide perovskite, its gap with the coupling is far too narrow: in our tests by 0.5 eV with germanium, and in static cubic cells by 1.1 to 2.1 with tin and 1.5 with lead.", "The remaining notes are on the crystal's structure and ground state.", "The gap of a halide in r²SCAN+rVV10 is typically 25 to 35% too narrow, by our tests.", "With spin–orbit coupling a gap in r²SCAN+rVV10 is usually too narrow, so it needn't be nearer the real one than the gap without."], "values": {"refractive_index_at_long_wavelengths": 2.01, "electronic_permittivity": 4.04, "refractive_index_at_589_nm": 2.11, "refractive_index_at_589_nm_by_polarisation": {"at 38° from c": 2.07, "at 39° from a": 2.12, "along b": 2.13}, "birefringence_at_long_wavelengths": 0.053, "birefringence_at_589_nm": 0.059, "abbe_number": 13, "onset_of_direct_absorption_at_1_per_μm_eV": 3.54, "onset_above_band_gap_eV": 0.29, "onset_of_direct_absorption_at_10_per_μm_eV": 3.73, "direct_absorption_at_589_nm_per_μm": 0, "efficiency_of_an_ideal_solar_cell_0.5_μm_thick_by_direct_absorption_percent": 1.1}, "structure": {"cell": {"a": 6.714, "b": 9.012, "c": 7.093, "beta": 90.69}, "sites": [["K", "1a", 0, 0, 0], ["Pb", "2l", 0.5, 0.2494, 0.5], ["Y", "1b", 0, 0.5, 0], ["Br", "2m", 0.2559, 0, 0.6295], ["Br", "2n", 0.2265, 0.5, 0.6674], ["Br", "4o", 0.2498, 0.2791, 0.1439]], "relaxed_in": "r²SCAN+rVV10", "starting_structure": "a calculated one from the Alexandria database"}, "ground_state": {"method": "r²SCAN+rVV10", "program": "dft", "energy_above_hull_meV_per_atom": 54, "magnetic_order": "none"}, "notes_on_the_results": {"notes": ["Every transition is moved up by 0.44 eV, which without the coupling would make the least direct gap 3.90 eV, as in HSE06. The coupling narrows r²SCAN's least direct gap by 0.66 eV, to 2.80 eV, which the shift makes 3.25 eV. It narrows r²SCAN's band gap by 0.66 eV, and the same change turns the 3.90 eV in HSE06 into 3.25 eV.", "Some polarisation reaches 1 per μm at 3.50 eV, and at 3.59 eV all of them do, a spread of 0.09 eV. The first polarisation lies at 24° from c and the last along b, 90° apart.", "Up to 10 eV, the mean ε₂, smoothed by 0.1 eV, has peaks of 3.8 at 4.2 eV and 5.2 at 6.0 eV.", "Without the coupling, by the same functional and shift, absorption would reach 1 per μm at 4.10 eV, which is 0.20 eV above its band gap of 3.90 eV; the spread between polarisations would be 0.43 eV; the index at 589 nm would be 2.05; the Abbe number would be 17.4; a film's efficiency would be 0.0%."]}, "run_times": {"this_property": ["r²SCAN single point, 2 runs (12 atoms): 10 s (24 k-points) and 21 s (96 k-points) on 4 vCPUs (Intel Xeon).", "r²SCAN single point with band energies, 2 runs (12 atoms, 24 k-points): 10 s (bands at 70 k-points) and 11 s (bands at 48 k-points) on 16 vCPUs (Intel Xeon).", "r²SCAN single point with band energies (12 atoms, 24 k-points, bands at 20 k-points): 15 s on 4 vCPUs (Intel Xeon).", "HSE06 single point with band energies (12 atoms, 12 k-points, bands at 7 k-points): 22 s on 16 vCPUs (Intel Xeon).", "r²SCAN+SOC single point with band energies (12 atoms, 24 k-points, with a search for the band edges over many further k-points): 17 s on 16 vCPUs (Intel Xeon).", "r²SCAN+SOC single point with independent-particle optics (12 atoms, 84 k-points, 672-point k-mesh for the optics, 260 bands): 10 min on 16 vCPUs (Intel Xeon).", "r²SCAN single point with independent-particle optics (12 atoms, 84 k-points, 672-point k-mesh for the optics, 130 bands): 79 s on 16 vCPUs (Intel Xeon).", "r²SCAN single point with independent-particle optics (12 atoms, 36 k-points, 18-point k-mesh for the optics, 130 bands, k·p interpolation between the k-points): 92 s on 4 vCPUs (Intel Xeon).", "Together these used 3.5 vCPU-hours."]}}